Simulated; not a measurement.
{"formula": "MnPdAu4", "space_group": "C2/m", "property": "electric field gradients and quadrupole couplings", "method": {"name": "r²SCAN", "program": "our DFT code", "known_error": "These runs use our DFT code's usual PAW data, as the ground state did."}, "notes": ["The gradients are for atoms at rest. Vzz is the tensor's principal value of largest size. A coupling is the size of eQVzz/h, for the isotope's tabulated quadrupole moment Q (Stone, IAEA, INDC(NDS)-0833, 2021). A site's number counts its element's sites in the structure's order.", "Spin–orbit coupling is left out, which can move the gradients at and beside Au. In our tests it moved some heavy elements' by next to nothing, and Bi's in Bi₂Se₃ by over half.", "The gradients are those of the magnetic state, whose order, uneven filling of the orbitals or slight distortion can give a site a gradient or an asymmetry that the structure's symmetry forbids. Where it makes a site's atoms differ, the largest is given. An NQR line leaves out the hyperfine field of that order, which would split it.", "The remaining notes are on the crystal's structure and ground state.", "r²SCAN can give a metal moments that are too large, or that the real one lacks, and can choose the wrong order."], "caution": "Some of these results are doubtful; see the notes after them.", "values": {"sites": {"Mn": {"Vzz_1e21_V_per_m2": -1.2, "asymmetry": 0.18, "isotope": "55Mn", "quadrupole_coupling_size_MHz": 9.59, "highest_NQR_line_MHz": 2.86}, "Pd": {"Vzz_1e21_V_per_m2": 6.05, "asymmetry": 0.29, "isotope": "105Pd", "quadrupole_coupling_size_MHz": 96.6, "highest_NQR_line_MHz": 28.5}, "Au1": {"Vzz_1e21_V_per_m2": 6.64, "asymmetry": 0.82, "Vzz_axis": "along its bonds to Au and Mn", "isotope": "197Au", "quadrupole_coupling_size_MHz": 87.8, "highest_NQR_line_MHz": 48.6}, "Au2": {"Vzz_1e21_V_per_m2": 7.34, "asymmetry": 0.59, "Vzz_axis": "along b", "isotope": "197Au", "quadrupole_coupling_size_MHz": 97.1, "highest_NQR_line_MHz": 51.3}}}, "structure": {"cell": {"a": 8.62, "b": 4.869, "c": 5.594, "beta": 120.32}, "sites": [["Mn", "2a", 0, 0, 0], ["Pd", "2c", 0, 0, 0.5], ["Au", "4i", 0.3296, 0, 0.4957], ["Au", "4i", 0.3325, 0, 0.9993]], "relaxed_in": "r²SCAN", "starting_structure": "a calculated one from the Alexandria database"}, "ground_state": {"method": "r²SCAN", "program": "our DFT code", "energy_above_hull_meV_per_atom": 64, "magnetic_order": "antiferromagnetic", "kind_of_order_is_decided_in_this_method": false}, "notes_on_the_results": {"notes": ["By Löwdin's projections in our DFT code, Au1's d orbitals hold 9.74 electrons, and dxy + dx²−y² − (dxz + dyz)/2 − dz² is +0.01, with z along the axis of Vzz; Au2's d orbitals hold 9.75 electrons, and dxy + dx²−y² − (dxz + dyz)/2 − dz² is 0.00, with z along the axis of Vzz. These counts move charge from anions to cations, so they compare only between sites with like neighbours, and to about 0.03 electron. A positive imbalance makes Vzz more positive, but uneven p orbitals, which aren't counted, often outweigh it.", "The gradient at Pd is what is left of large parts that cancel. In our repeats of gradients over 0.3 × 10²¹ V/m² that passed our other checks, our DFT code's and VASP's sizes differed by over a quarter at 3 of 36 sites of Pd.", "The gradient at Au1 and Au2 is less sure than the known error says. Those of linear gold(I) were 11 to 38% too small, and those of square-planar gold(III) up to 1.9 mm/s off, most of all where the measured one is near zero.", "At Mn and Pd, a coarser mesh of k-points may change the gradient by up to a quarter, or by 0.04 × 10²¹ V/m² where it is small.", "Where the asymmetry is near 1, Vzz's sign and axis say little.", "The remaining notes are on the crystal's structure and ground state.", "The magnetic order is undecided, since the lowest states are too close to rank with confidence."]}, "run_times": {"this_property": ["Our DFT code, r²SCAN single point with electric field gradients (12 atoms, 980 k-points, spin-polarised): 2.0 min on 16 vCPUs (Intel Xeon).", "Our DFT code, r²SCAN single point with electric field gradients on a coarser k-mesh as a check (12 atoms, 480 k-points, spin-polarised): 91 s on 16 vCPUs (Intel Xeon).", "Our DFT code, r²SCAN single point (12 atoms, 500 k-points, spin-polarised): 80 s on 16 vCPUs (AMD EPYC).", "Together these used 77 vCPU-minutes."]}}